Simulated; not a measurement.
{"formula": "Cr3NiRh4", "space_group": "I4/mmm", "property": "magnetocrystalline anisotropy and orbital moments", "method": {"name": "r²SCAN with spin–orbit coupling, in the projected form, by second variation, summed by tetrahedra", "program": "dft", "known_error": "On 20 ferromagnetic metals in our tests, given their measured structures and orders, it had the measured easy direction for 16 and the anisotropy constant within a factor of two for 10, but another order can reverse its sign. r²SCAN has no unique form for spins that can tilt. On 60 random magnets with small cells, in the DFT code but with smearing, older PAW data and coarser k-meshes, the spin–orbit part in its multicollinear form, which we trust less, differed from the projected form's by a median of 21%, and had the other sign for 6. In the projected form, second variation came within 10% of self-consistent runs for 56 of the 58 of those that had both."}, "notes": ["The anisotropy is for 0 K, and includes the dipolar energy. We haven't tested the orbital moments against measurements.", "The remaining notes are on the crystal's structure and ground state.", "r²SCAN can give a metal moments that are too large, or that the real one lacks, and can choose the wrong order.", "r²SCAN's large moments on Cr made several metals' volumes over 5% too large in our tests."], "values": {"anisotropy_constant_MJ_per_m3": -0.34, "anisotropy_energy_meV_per_magnetic_atom": -0.056, "easy_plane_at_right_angles_to": "c", "direction_is_clear_of_the_k_point_error": true, "orbital_moments_μB": {"spins along c": {"Cr1": 0.003, "Cr2": -0.005, "Ni": 0.061, "Rh": 0.025}, "spins along a": {"Cr1": 0.003, "Cr2": 0.012, "Ni": 0.059, "Rh": 0.021}}}, "structure": {"cell": {"a": 3.8, "c": 14.576}, "sites": [["Cr", "2a", 0, 0, 0], ["Cr", "4e", 0, 0, 0.2506], ["Ni", "2b", 0, 0, 0.5], ["Rh", "8g", 0, 0.5, 0.1227]], "relaxed_in": "r²SCAN", "starting_structure": "a calculated one from the Alexandria database"}, "ground_state": {"method": "r²SCAN", "program": "dft", "energy_above_hull_meV_per_atom": null, "magnetic_order": "antiferromagnetic"}, "notes_on_the_results": {"notes": ["In the calculated order, spins are opposed in all of the Cr1–Ni pairs at 2.69 Å and in all of the Cr2–Cr2 pairs at 2.69 Å. An element's sites are numbered as they come in the structure. The real crystal's pattern can be another.", "Spin–orbit coupling is added to the collinear state by second variation. In r²SCAN the spin moments within atomic spheres are Cr1 ±2.70, Cr2 ±2.78, Ni ±0.61, Rh ±0.17 μB. The magnetic atoms are taken to be those of Cr1, Cr2 and Ni.", "The spins lie in the plane at right angles to c. Along c they cost 0.056 meV per magnetic atom more, so K = −0.343 MJ/m³, to within about 0.071 from the k-points and how they are summed.", "In meV per magnetic atom, the energy along a less that along c is made of −0.084 from spin–orbit coupling in second variation with smearing, +0.000 from removing the smearing and +0.027 from the dipolar fields between the atoms (without a sample's shape). Half the change in each element's spin–orbit energy is Cr +0.035, Ni +0.031, Rh −0.161. That splits what two elements cause together equally between them, and would add up to the first part if second order were exact.", "Orbital moments are means over a site's atoms, projected on orthogonalised (Löwdin) atomic orbitals, in second variation, and positive where parallel to the atom's spin.", "The dipolar part is summed over the spin density of the run without spin–orbit coupling. It leaves out each atom's field on itself, taking an atom to be all the points that lie nearest to it.", "In its projected form, r²SCAN sees the spin density only along the direction that is being tested, so a tilt of the spins away from that direction has no exchange field.", "The finest k-mesh has 1,600 points. The directions' energies are summed on it by tetrahedra, which have no smearing but converge more slowly with the k-mesh. The density, the spin and orbital moments and the elements' shares have a Gaussian smearing of 0.1 eV. The PAW data and the cutoff, of 528 eV, are the defaults of the DFT code.", "The remaining notes are on the crystal's structure and ground state.", "The energy above the hull isn't given."]}, "run_times": {"this_property": ["r²SCAN single point (16 atoms, 200 k-points, spin-polarised): 14 s on 8 vCPUs (Intel Xeon).", "NumPy and SciPy, dipolar sum over the spin density: 3 s on 8 vCPUs (Intel Xeon).", "r²SCAN single point with force-theorem magnetic anisotropy, continued from the converged state (16 atoms, 200 k-points, 1,600-point k-mesh for the non-self-consistent bands, spin-polarised): 2.5 min on 8 vCPUs (Intel Xeon).", "Together these used 23 vCPU-minutes."]}}